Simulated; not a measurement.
{"formula": "Li3NbO4", "space_group": "I-43m", "property": "point defect", "of": {"defect": "Co on Li's site"}, "method": {"name": "r²SCAN supercell at one k-point, searched from several starting structures in PBEsol, corrected for its size, and set against HSE06's band edges, with the energies of the states that are stable or nearly so from a larger supercell of 256 atoms", "program": "VASP 6.6.1, with our DFT code for the band edges and the permittivity, and pydefect 0.10.1 for the correction", "known_error": "Twenty-nine levels of Ti to Cu, nearly all in tetrahedral semiconductors, were 0.2 eV from measured ones on average, but both in gaps of over 3.5 eV were 0.8 too high; formation energies were 0.5 eV off for Schottky and Frenkel pairs, nearly all in halides, and a like calculation of neutral oxygen vacancies was 0.8 eV off; those tests had no larger supercell."}, "notes": ["The remaining notes are on the crystal's structure and ground state.", "In a wide-gap oxide of Ti, V, Nb, Ta, Mo or W, the gap in r²SCAN is typically 0 to 15% below the measured edge of absorption, by our tests."], "caution": "Some of these results are doubtful; see the notes after them.", "values": {"host_band_gap_eV": 5.51, "stable_charges": [4, 3, 2, 1, 0], "further_charges_may_be_stable": true, "transition_levels": [{"charges": "+4/+3", "above_valence_band_eV": 0.27, "below_conduction_band_eV": 5.24}, {"charges": "+3/+2", "above_valence_band_eV": 1.1, "below_conduction_band_eV": 4.41}, {"charges": "+2/+1", "above_valence_band_eV": 2.3, "below_conduction_band_eV": 3.22}, {"charges": "+1/0", "above_valence_band_eV": 3.6, "below_conduction_band_eV": 1.91}], "formation_energy_with_fermi_level_at_valence_band_top_eV": {"+4": -6.53, "+3": -6.25, "+2": -5.15, "+1": -2.86, "0": 0.75}, "formation_energy_with_fermi_level_in_mid_gap_eV": -0.1, "growth_for_these_energies": {"favours_the_defect": "most", "chemical_potentials_from_elements_at_0_K_eV": {"Co": 0.0, "Li": -2.33}, "in_equilibrium_with": ["elemental Co", "solid LiNbO₃ from the Materials Project", "solid Co₃O₄ from the Materials Project"]}, "unpaired_electrons": {"+4": 2, "+3": 1, "+2": 0, "+1": 3, "0": 2}, "capture_of_a_carrier": {"charge_before": 0, "captures": "hole", "zero_phonon_line_eV": 3.6, "relaxation_energy_eV": 0.95, "mean_phonon_energy_meV": 69, "huang_rhys_factor": 13.7, "classical_barrier_to_nonradiative_capture_eV": 1.86, "emission_peak_if_radiative_eV": 2.66, "emission_width_at_300_K_eV": 0.65}}, "structure": {"cell": {"a": 8.397}, "sites": [["Li", "24g", 0.1211, 0.1211, 0.3937], ["Nb", "8c", 0.3594, 0.3594, 0.3594], ["O", "8c", 0.1134, 0.1134, 0.1134], ["O", "24g", 0.123, 0.123, 0.6372]], "relaxed_in": "r²SCAN", "starting_structure": "a measured one from the Crystallography Open Database"}, "ground_state": {"method": "r²SCAN", "program": "our DFT code", "energy_above_hull_meV_per_atom": 0, "magnetic_order": "none"}, "notes_on_the_results": {"notes": ["Charges from +4 to 0 were calculated, in a supercell of 128 atoms whose images lie 11.9 Å apart. There, at one mean-value k-point, away from Γ, VASP relaxed 42 defect structures with PBEsol, and then, with r²SCAN, the best at each charge that the defect held. A relaxation stops, often at its first step in the second functional, once it is predicted to gain under 4 meV more in the first or 8 meV in the second, and that gain is counted. One that runs out of steps may have up to 50 meV left. The size correction (after Kumagai and Oba) uses a static permittivity of 17.3.", "Aligned by the mean electrostatic potential, HSE06's valence-band top lies 0.73 eV below r²SCAN's, and its conduction-band bottom 0.32 eV above r²SCAN's, whose gap is 4.47 eV with the supercell's settings. Unless it is said below, a deep level stays put while those edges move, so its depth changes by that edge's shift.", "With r²SCAN, VASP also relaxed the states that are stable or nearly so in a larger supercell, of 256 atoms whose images lie 14.5 Å apart, and corrected them likewise. That changed their energies by +0.22 eV at +4, +0.11 eV at +3, +0.10 eV at +2, +0.01 eV at +1 and 0.00 eV at 0. The results include those changes, while the structures, the relaxation that follows a capture and any other state's energy are the first cell's. Counting from the valence-band top, the first cell alone gave (+4/+3) at 0.38 eV; (+3/+2) at 1.12 eV; (+2/+1) at 2.38 eV; (+1/0) at 3.62 eV. A still larger cell might move (+4/+3) by up to as much again, either way.", "At a charge of +2, it has 6 O at 1.92 to 2.00 Å, where Li had 6 O at 2.05 to 2.36 Å. At a charge of +1, with three unpaired electrons and 88% of the atoms' spin on one Co, it has 6 O at 2.06 to 2.20 Å, where Li had 6 O at 2.05 to 2.36 Å. At a charge of +3, with one unpaired electron and 76% of the atoms' spin on one Co, it has 6 O at 1.86 to 2.00 Å, where Li had 6 O at 2.05 to 2.36 Å. At a charge of +4, with two unpaired electrons and 69% of the atoms' spin on one Co, it has 6 O at 1.85 to 1.94 Å, where Li had 6 O at 2.05 to 2.36 Å. At a charge of 0, with two unpaired electrons and 85% of the atoms' spin on one Co, it has 6 O at 2.07 to 2.21 Å, where Li had 6 O at 2.05 to 2.36 Å, and lies 0.3 Å off the site.", "At a charge of 0 the defect can capture a hole from the valence-band top, which frees 3.60 eV. The atoms then move, by 2.1 amu^½ Å in mass-weighted distance, and give 0.95 eV to phonons, so the emission peaks at 2.66 eV. Of that relaxation, 0.38 eV is the correction for the cell's size, mostly for the ions' polarisation beyond it. The motion and its forces are only those within the cell. By the forces that set off that motion, the phonons' mean energy is 69 meV, and so the Huang–Rhys factor is 14. That makes the band 0.60 eV wide at half its height in the cold, and 0.65 eV at 300 K. The two states' parabolas cross 1.9 eV up, which is the classical barrier to capture without light. Any error in HSE06's gap passes into these energies. Stiff modes rule the phonons' mean energy, so the Huang–Rhys factor is a lower bound. This isn't the light of a transition within Co's own d or f shells, which wasn't calculated. The hole is taken from its band's edge, though by this method it first traps itself in this crystal, by 0.74 eV, which would lower the zero-phonon line by as much. In our tests in GaN, this method's emission peaks were 0.15 to 0.9 eV too low.", "Where Co has a partly filled d or f shell, its levels are less sure, since r²SCAN misplaces such a shell. No run was made at a negative charge, since the search stops where PBEsol shows no level of the defect's own for more electrons, so such a state isn't ruled out. That near the valence-band top, and at so high a charge, (+4/+3) may not lie in the gap at all, given the error of the correction for the cell's size.", "O₂ is taken as no richer than at 1000 K and 1 bar, and all else is at 0 K. With the Fermi level less than 2.86 eV above the valence-band top its energy is below zero, so it would form until it had pushed the Fermi level back.", "The size correction reaches 1.8 eV in the first supercell, so the energy at a charge of +4 is less sure. The level (+4/+3) lies inside r²SCAN's own valence band, and would leave the gap if it moved with that edge to HSE06's. By this method, the last hole at a charge of +4 is bound hardly more deeply, if at all, than one that traps itself in the perfect crystal, which gains 0.74 eV with its self-interaction avoided. So it may belong or pass to the host, and that charge may not be stable. Only the nearest neighbours are listed, so longer bonds may be left out. In such a compound of Nb, HSE06's gap may be too wide as well as too narrow, and the levels' depths err with it. The edges' error also passes into the formation energies of charged states, and of those with a shallow or localised carrier."]}, "run_times": {"this_property": ["Our DFT code, r²SCAN single point (32 atoms, 32 k-points): 11 s on 4 vCPUs (AMD EPYC).", "Our DFT code, HSE06 single point with band energies (32 atoms, 3×3×3 k-mesh, bands at 3 k-points): 59 s on 16 vCPUs (AMD EPYC).", "Our DFT code, r²SCAN single point with band energies (32 atoms, 4×4×4 k-mesh, bands at 4 k-points): 7 s on 4 vCPUs (AMD EPYC).", "Our DFT code, r²SCAN DFPT Γ-point phonons, permittivity and Born charges with their ground state (32 atoms, 32 k-points, further k-points of its own for the field's response): 29 s on 16 vCPUs (AMD EPYC).", "pydefect, finite-size charge corrections, 44 runs: 2 to 4 s each on 4 vCPUs (AMD EPYC), summing to 1.9 min.", "Its runs, timed or not, include those on the perfect crystal, and any on an element, but not those behind its hull of competing phases."]}}